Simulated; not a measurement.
{"formula": "Sr2Ca6Mn8O23", "space_group": "Pmm2", "property": "Bader charges", "method": {"name": "r²SCAN+U (U = 1.7 eV on Mn), with Bader's analysis of the density", "program": "our DFT code", "known_error": "In our tests on over 100 crystals, our DFT code's and VASP's mean charges of an element differed by 0.01 e in the median, and by about 0.3 e at most, in perchlorates, where our DFT code's match a calculation with all the electrons."}, "notes": ["Sites are numbered by element in the order of the structure's list, and are given only where an element's atoms differ by 0.05 e or more.", "A Bader charge is not an oxidation state: in a salt it's usually smaller, and in an alloy it also counts how the atoms share the space.", "Our own script averages the atoms' charges, and gives any maximum of the density on a bond between two like atoms of a non-metal or metalloid to those atoms.", "Electrons between the atoms, as in an electride, count as an atom's unless the density has a maximum there.", "The remaining notes are on the crystal's structure and ground state.", "A non-collinear magnetic order, of which none was calculated, may be lower.", "r²SCAN+U can choose the wrong magnetic order, or give one to a crystal that really has none."], "caution": "The crystal's structure or ground state is in some doubt; see the notes after the results.", "values": {"mean_charges_e": {"Sr": 1.6, "Ca": 1.62, "Mn": 1.94, "O": -1.24}, "charges_of_unlike_sites_e": {"Mn1": 2.01, "Mn2": 1.98, "Mn3": 1.98, "Mn4": 1.81, "O1": -1.26, "O2": -1.21, "O3": -1.22, "O4": -1.21, "O5": -1.22, "O6": -1.23, "O7": -1.16, "O8": -1.23, "O9": -1.21, "O10": -1.2, "O11": -1.28, "O12": -1.27, "O13": -1.26}, "mean_basin_volumes_Å3": {"Sr": 15.0, "Ca": 11.4, "Mn": 7.1, "O": 11.8}}, "structure": {"cell": {"a": 7.487, "b": 7.668, "c": 7.448}, "sites": [["Sr", "2g", 0, 0.244, 0.0001], ["Ca", "2g", 0, 0.243, 0.4871], ["Ca", "2h", 0.5, 0.2438, 0.4842], ["Ca", "2h", 0.5, 0.2469, 0.002], ["Mn", "2e", 0.2502, 0, 0.7418], ["Mn", "2e", 0.2531, 0, 0.2461], ["Mn", "2f", 0.2496, 0.5, 0.2488], ["Mn", "2f", 0.263, 0.5, 0.7361], ["O", "1a", 0, 0, 0.286], ["O", "1a", 0, 0, 0.6952], ["O", "1b", 0, 0.5, 0.2011], ["O", "1c", 0.5, 0, 0.1973], ["O", "1c", 0.5, 0, 0.7908], ["O", "1d", 0.5, 0.5, 0.2954], ["O", "1d", 0.5, 0.5, 0.6774], ["O", "2e", 0.2148, 0, 0.9933], ["O", "2e", 0.3006, 0, 0.495], ["O", "2f", 0.1867, 0.5, 0.4981], ["O", "2f", 0.2879, 0.5, 0.9903], ["O", "4i", 0.2371, 0.2533, 0.7394], ["O", "4i", 0.2565, 0.2499, 0.2505]], "relaxed_in": "r²SCAN+U (U = 1.7 eV on Mn)", "starting_structure": "a calculated one from the Materials Project"}, "ground_state": {"method": "r²SCAN+U", "program": "our DFT code", "energy_above_hull_meV_per_atom": 56, "magnetic_order": "ferrimagnetic", "kind_of_order_is_decided_in_this_method": false}, "notes_on_the_results": {"notes": ["The remaining notes are on the crystal's structure and ground state.", "The magnetic order is undecided, since the lowest states are too close to rank with confidence.", "In its magnetic order, a distortion shifts atoms by up to 0.03 Å, which is averaged out in the structure that is given.", "The crystal comes out as a metal with its U, which suits insulators: a U favours moments, and an order of charges or orbitals that would open a gap can be missed."]}, "run_times": {"this_property": ["Our DFT code, r²SCAN+U single point with Bader charges (39 atoms, 200 k-points, spin-polarised): 5.2 min on 16 vCPUs (AMD EPYC)."]}}